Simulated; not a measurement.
{"formula": "NpTiS3", "space_group": "Pnma", "property": "Mössbauer parameters", "of": {"nucleus": "237Np"}, "method": {"name": "r²SCAN", "program": "dft", "known_error": "In our tests its isomer shifts missed 6 measured ones by 6 mm/s on average, of a range of 92."}, "notes": ["The parameters are for atoms at rest. They are calculated with harder PAW data than usual. Velocities are for the γ ray of 59.54 keV. The coupling is eQVzz, for the ground level's tabulated quadrupole moment Q of +3886 mb (Stone, IAEA, INDC(NDS)-0833, 2021).", "The isomer shift is against NpAl₂, from the density at the nucleus by a straight line that is fitted to the measured shifts of 6 sites. So few sites, of which only one is in a metal, make the known error itself unsure. The one of Np(VI) was missed by 16 mm/s when it was left out of the fit. We haven't compared this nucleus's calculated couplings with measured ones.", "Spin–orbit coupling is left out, which can move the gradients at and beside Np. In our tests it moved some heavy elements' by next to nothing, and Bi's in Bi₂Se₃ by over half.", "The gradients are those of the magnetic state, whose order, uneven filling of the orbitals or slight distortion can give a site a gradient or an asymmetry that the structure's symmetry forbids.", "The remaining notes are on the crystal's structure and ground state.", "A partly filled 5f shell has several states in r²SCAN, and a calculation can end in one that is up to 0.1 eV per atom above the lowest, with another gap and another ranking of the magnetic orders.", "The ground state's moments on neptunium are the spins alone, without the orbital moments that spin–orbit coupling brings. The real moments on neptunium, and their order, may be quite different, or they may vanish.", "r²SCAN puts the filled 5f levels of neptunium too high and the empty ones too low, which can close a gap.", "Without a U, r²SCAN can turn an insulating sulfide or selenide with moments into a metal, as r²SCAN did GaV₄S₈ in our tests, though most such metals had no gap in HSE06 either.", "r²SCAN can give a metal moments that are too large, or that the real one lacks, and can choose the wrong order."], "structure": {"cell": {"a": 7.856, "b": 3.732, "c": 13.176}, "sites": [["Np", "4c", 0.0853, 0.25, 0.1724], ["Ti", "4c", 0.3532, 0.25, 0.9507], ["S", "4c", 0.1971, 0.25, 0.7882], ["S", "4c", 0.3397, 0.25, 0.508], ["S", "4c", 0.474, 0.25, 0.1161]], "relaxed_in": "r²SCAN", "starting_structure": "a calculated one from the Alexandria database"}, "values": {"sites": {"Np": {"isomer_shift_mm_per_s": 27, "quadrupole_coupling_mm_per_s": null}}}, "ground_state": {"method": "r²SCAN", "program": "dft", "energy_above_hull_meV_per_atom": 31, "magnetic_order": "antiferromagnetic"}, "notes_on_the_results": {"notes": ["At Np the calculation gives a quadrupole coupling eQVzz of −11.52 mm/s, from Vzz = −5.89 towards a neighbouring S and η = 0.36, with Vzz in 10²¹ V/m².", "No quadrupole coupling is given as a value, since the f shell may be partly filled, and this calculation can't be relied on for which of its orbitals are filled.", "No hyperfine field is given, since at Np it usually comes mostly from the 5f electrons' orbital moment, which needs spin–orbit coupling."]}, "run_times": {"this_property": ["r²SCAN single point with electric field gradients, 2 runs (20 atoms, spin-polarised, 800 eV cutoff): 7.0 min (240 k-points) and 13 min (504 k-points) on 16 vCPUs (Intel Xeon)."]}}